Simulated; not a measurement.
{"formula": "AlN", "space_group": "P6_3mc", "property": "surface energy and band edges", "of": {"face": "(0 0 0 1)", "terminations": ["N, with Al at 0.59 Å beneath it as cut", "Al, with N at 0.59 Å beneath it as cut"]}, "method": {"name": "r²SCAN on a slab", "program": "dft"}, "notes": ["The cut breaks 12.0 Al–N (1.90 Å) bonds per nm², for the two new faces together.", "The slab's two sides differ, so its energy and stress are their means, and any pair of numbers is in the order of the terminations.", "The slab is bare and stoichiometric. A learned potential (PET-OMat) chose its cut.", "The remaining notes are on the crystal's structure and ground state.", "The gap in r²SCAN is typically 20 to 30% too narrow, by our tests."], "caution": "Some of these results are doubtful; see the notes after them.", "structure": {"cell": {"a": 3.107, "c": 4.978}, "sites": [["Al", "2b", "1/3", "2/3", 0], ["N", "2b", "1/3", "2/3", 0.3816]], "relaxed_in": "r²SCAN", "starting_structure": "a measured one from the Crystallography Open Database", "slab": {"atoms": 20, "thickness_A": 24.9, "surface_cell": {"a": 3.11, "b": 3.11, "gamma": 120.0}}}, "values": {"mean_surface_energy_J_per_m2": null, "ionisation_energy_eV": null, "electron_affinity_eV": null}, "ground_state": {"method": "r²SCAN", "program": "dft", "energy_above_hull_meV_per_atom": 0, "magnetic_order": "none"}, "notes_on_the_results": {"notes": ["As cut, the slab has an electric field inside, from a polar cut or from charge that passes between its sides, and it wasn't relaxed. Another termination of this face needn't have one. Such a field tilts a slab's levels, and makes its energy depend on its thickness. So its figures are unreliable, and none is given as a value.", "The remaining notes are on the crystal's structure and ground state.", "Only estimates put some other structures of this formula higher, so one may still be lower. They rest partly on a stored DFT result in the DFT code's r²SCAN, and partly on structures that a learned potential relaxed, and DFT didn't."], "on_the_method": {"known_error": "None applies, since it gives no value."}}, "run_times": {"this_property": ["The learned potential PET-OMat, screening and relaxations of candidate slabs, 4 runs (at most 128 atoms): from 22 s (1 face) to 3.0 min (12 faces) on 16 vCPUs (AMD EPYC), summing to 4.4 min.", "r²SCAN relaxation in a fixed cell, 7 runs (cell with vacuum): from 20 s (24 atoms, 24 k-points, 4 steps) to 4.1 min (40 atoms, 84 k-points, 4 steps) on 16 vCPUs (Intel Xeon), summing to 8.8 min.", "r²SCAN single point, 13 runs: from 1 s (4 atoms, 245 k-points) to 58 s (44 atoms, 20 k-points, cell with vacuum) on 4 vCPUs, summing to 3.9 min.", "r²SCAN single point, 6 runs (cell with vacuum): from 11 s (20 atoms, 324 k-points) to 2.4 min (40 atoms, 180 k-points) on 16 vCPUs, summing to 6.1 min.", "r²SCAN single point with band energies, 2 runs (cell with vacuum): 34 s (32 atoms, 35 k-points, bands at 37 k-points) and 51 s (44 atoms, 20 k-points, bands at 28 k-points) on 16 vCPUs (Intel Xeon).", "r²SCAN single point with band energies, 2 runs (4 atoms, bands at 1 k-point): 2 s (144 k-points) and 2 s (245 k-points) on 4 vCPUs (Intel Xeon).", "HSE06 single point, 4 runs: from 6 s (4 atoms, 144 k-points) to 7.7 min (28 atoms, 28 k-points, cell with vacuum) on 16 vCPUs (Intel Xeon), summing to 10 min.", "Together these used 8.5 vCPU-hours.", "These runs were for 4 cuts of its faces together."]}}